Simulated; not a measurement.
{"formula": "ZrCo4Zn", "space_group": "F-43m", "property": "surface energy and work function", "of": {"face": "(1 1 1)", "terminations": ["half a plane of Zn, with Co at 0.49 Å beneath it as cut", "half a plane of Zn, with 3 Co at 1.47 Å beneath it as cut"]}, "method": {"name": "r²SCAN on a slab", "program": "dft", "known_error": "In our r²SCAN tests on four faces of Fe and Ni, work functions were 0.25 to 1.0 eV too low, and Fe's mean surface energy matched measurement; other magnets' are untested."}, "notes": ["The slab was started in the crystal's magnetic order, and no other was tried at the face.", "The surface stress is rough: in our test on one face of a metal, it went from 0.8 to 1.9 N/m with the mesh and the thickness.", "The moments are sizes, for each element's outermost atoms, however deep those lie. Each is within a sphere whose radius is about 0.4 of its atom's shortest bond, so a change in that bond at the face changes the value by that alone.", "The cut leaves half of one plane on each side, and a face that ends in a whole plane can have very different values.", "The cut breaks 30.2 Co–Zn (2.81 Å), 15.1 Co–Co (2.40 Å), 15.1 Zr–Co (2.81 Å) and 10.1 Zr–Zn (2.94 Å) bonds per nm², for the two new faces together.", "The slab's two sides differ, so its energy and stress are their means, and any pair of numbers is in the order of the terminations.", "The slab is bare and stoichiometric. A learned potential (PET-OMat) chose its cut and starting positions, from which r²SCAN relaxed it, with its middle held. A reconstruction may have been missed, and no other thickness was tried.", "The remaining notes are on the crystal's structure and ground state.", "r²SCAN puts the magnetic metals Cr, Fe and Co too low in energy beside many of their compounds, so one that has been made can seem unstable, most of all where that element is among its competing phases.", "r²SCAN can give a metal moments that are too large, or that the real one lacks, and can choose the wrong order."], "values": {"mean_surface_energy_J_per_m2": 2.18, "work_function_eV": [4.24, 4.46], "mean_tensile_surface_stress_averaged_over_directions_N_per_m": 1.5, "outer_atoms_move_out_from_slab_middle_A": [{"Zn": -0.21}, {"Zn": -0.3}], "moment_within_spheres_of_topmost_atoms_μB": [{"Co": 1.79, "Zr": 0.35}, {"Co": 1.8, "Zr": 0.4}], "their_moment_within_spheres_in_the_crystal_μB": [{"Co": 1.68, "Zr": 0.4}, {"Co": 1.68, "Zr": 0.4}]}, "structure": {"cell": {"a": 6.778}, "sites": [["Zr", "4a", 0, 0, 0], ["Co", "16e", 0.6252, 0.6252, 0.6252], ["Zn", "4c", 0.25, 0.25, 0.25]], "relaxed_in": "r²SCAN", "starting_structure": "a calculated one, made by putting other elements into a structure from the Materials Project or the Crystallography Open Database and relaxing it with the learned potential PET-OMat", "slab": {"atoms": 36, "thickness_A": 11.7, "surface_cell": {"a": 4.79, "b": 8.3, "gamma": 90.0}}}, "ground_state": {"method": "r²SCAN", "program": "dft", "energy_above_hull_meV_per_atom": 14, "magnetic_order": "ferromagnetic"}, "notes_on_the_results": {"notes": ["Another cut of this face gives 2.16 J/m², as the mean of its two sides."]}, "run_times": {"this_property": ["The learned potential PET-OMat, first guess at the structure, which DFT may not use (6 atoms): 14 s on 4 vCPUs (Intel Xeon).", "The learned potential PET-OMat, screening and relaxations of candidate slabs, 3 runs (at most 96 atoms): from 38 s (1 face) to 84 s (7 faces) on 16 vCPUs (Intel Xeon), summing to 2.7 min.", "r²SCAN relaxation in a fixed cell, 3 runs (spin-polarised, cell with vacuum): from 45 s (18 atoms, 64 k-points, 5 steps) to 7.2 min (36 atoms, 40 k-points, 9 steps) on 16 vCPUs, summing to 11 min.", "r²SCAN single point, 5 runs (spin-polarised): from 30 s (18 atoms, 144 k-points, cell with vacuum) to 6.6 min (36 atoms, 84 k-points, cell with vacuum) on 16 vCPUs, summing to 13 min.", "r²SCAN single point (6 atoms, 2,448 k-points, spin-polarised): 1.9 min on 4 vCPUs (Intel Xeon 6975P-C).", "r²SCAN relaxation in a fixed cell, 3 runs (spin-polarised, cell with vacuum): from 65 s (24 atoms, 64 k-points, 4 steps) to 11 min (30 atoms, 48 k-points, 13 steps) on 16 vCPUs, summing to 16 min.", "r²SCAN single point, 4 runs (spin-polarised): from 85 s (24 atoms, 144 k-points, cell with vacuum) to 6.7 min (30 atoms, 96 k-points, cell with vacuum) on 16 vCPUs, summing to 14 min.", "r²SCAN single point (6 atoms, 2,880 k-points, spin-polarised): 3.7 min on 4 vCPUs (Intel Xeon).", "Together these used 16 vCPU-hours.", "These runs were for 6 cuts of its faces together."]}}